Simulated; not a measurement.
{"formula": "Fe3Ga2", "space_group": "R-3m", "property": "electric field gradients and quadrupole couplings", "method": {"name": "r²SCAN", "program": "dft", "known_error": "In our tests on 74 crystals, none a known magnet or with a U, 83 quadrupole couplings lay typically 10% from the measured ones, but small ones can be far off, and in four salts with nearly degenerate d orbitals Fe's Mössbauer splittings were mostly 1.6 to 3 times too large."}, "notes": ["The gradients are for atoms at rest. Vzz is the tensor's principal value of largest size. A coupling is the size of eQVzz/h, for the isotope's tabulated quadrupole moment Q (Stone, IAEA, INDC(NDS)-0833, 2021). A site's number counts its element's sites in the structure's order.", "The gradients are those of the magnetic state, whose order, uneven filling of the orbitals or slight distortion can give a site a gradient or an asymmetry that the structure's symmetry forbids. Where it makes a site's atoms differ, the largest is given. An NQR line leaves out the hyperfine field of that order, which would split it.", "The remaining notes are on the crystal's structure and ground state.", "r²SCAN puts the magnetic metals Cr, Fe and Co too low in energy beside many of their compounds, so one that has been made can seem unstable, most of all where that element is among its competing phases.", "r²SCAN can give a metal moments that are too large, or that the real one lacks, and can choose the wrong order."], "caution": "Some of these results are doubtful; see the notes after them.", "values": {"sites": {"Fe": {"Vzz_1e21_V_per_m2": -5.1, "asymmetry": 0.31}, "Ga1": {"Vzz_1e21_V_per_m2": 11.4, "asymmetry": 0.0, "Vzz_axis": "along c", "isotope": "69Ga", "quadrupole_coupling_size_MHz": 47.0, "highest_NQR_line_MHz": 23.5}, "Ga2": {"Vzz_1e21_V_per_m2": -14.1, "asymmetry": 0.0, "Vzz_axis": "along c", "isotope": "69Ga", "quadrupole_coupling_size_MHz": 58.1, "highest_NQR_line_MHz": 29.1}}}, "structure": {"cell": {"a": 5.002, "c": 18.969}, "sites": [["Fe", "18h", 0.1651, 0.8349, 0.4435], ["Ga", "6c", 0, 0, 0.1039], ["Ga", "6c", 0, 0, 0.3317]], "relaxed_in": "r²SCAN", "starting_structure": "a calculated one, made by putting other elements into a structure from the Materials Project or the Crystallography Open Database and relaxing it with the learned potential PET-OMat"}, "ground_state": {"method": "r²SCAN", "program": "dft", "energy_above_hull_meV_per_atom": 64, "magnetic_order": "ferromagnetic"}, "notes_on_the_results": {"notes": ["By Löwdin's projections, Ga1's p orbital along the axis of Vzz holds 0.69 electrons, and the two across it 0.91 each on average; Ga2's p orbital along the axis of Vzz holds 1.00 electrons, and the two across it 0.66 each on average. These counts move charge from anions to cations, so they compare only between sites with like neighbours, and to about 0.03 electron. In our tests such counts followed large changes of a gradient, but not always those of about 10%.", "At Fe, a coarser mesh of k-points may change the gradient by up to a quarter, or by 0.04 × 10²¹ V/m² where it is small.", "The remaining notes are on the crystal's structure and ground state.", "Another structure of this formula, one from Alexandria in space group R-3m too but with its atoms arranged differently, lies 15 meV per atom below the crystal."]}, "run_times": {"this_property": ["r²SCAN single point with electric field gradients, 2 runs (10 atoms, spin-polarised): 35 s (1,600 k-points) and 45 s (3,584 k-points) on 16 vCPUs (AMD EPYC).", "r²SCAN single point (10 atoms, 800 k-points, spin-polarised): 22 s on 16 vCPUs (AMD EPYC).", "Together these used 27 vCPU-minutes."]}}